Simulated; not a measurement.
{"formula": "BaRuSnP", "space_group": "P4/nmm", "property": "orbital make-up of the electronic states", "method": {"name": "r²SCAN+rVV10, with Löwdin's projections of the states", "program": "our DFT code", "known_error": "In our tests on 61 crystals, our DFT code and VASP agreed within 0.05 eV on a centre and 1 point on a share nine times in ten, but another choice of orbitals often changes a share by 10 to 60% of itself, and typically moves a centre by 0.1 eV, or by 0.3 for an early metal's d and 0.7 for a metal's p."}, "notes": ["Our DFT code projects the states on free atoms' orbitals, made orthogonal by Löwdin's method, and our own script averages over energy, so counts and shares are approximate.", "A shell's centre is the mean energy of the middle 80% of its filled states, over all its element's atoms, and its marks are the means around their 10% and 90% points. Its count includes its share of the bonds, so a formally empty shell has one too.", "Energies are from the Fermi level, and states are counted down to −12 eV, or −17 for Ba 5p, Sn 5s, Sn 5p and P 3p. A shell may have gaps between its marks, so its centre is a mean and needn't be a level. Weight in a distant band can pull a mark far out, and the centre too.", "Densities of states are of both spins, and are converged to about 5%, except beside narrow peaks and in dips. Those at the Fermi level are averaged over about 0.1 eV, so beside a steep edge they take in its tail.", "The rest of the states lies in shells that aren't named, such as most elements' outer s, or in no orbital, as between the atoms. Most metals' empty p shells aren't projected on, so their neighbours' counts and shares take in part of that weight.", "The empty d shell of Ba is projected on for the shares, and not for the counts.", "The d shell of Ba is wide enough to take in part of the neighbours' states, so its weight at the Fermi level can be too high.", "These states are calculated without spin–orbit coupling, which would split Ba 5p and Sn 5p."], "structure": {"origin_choice": 2, "cell": {"a": 4.109, "c": 11.922}, "sites": [["Ba", "2c", 0.25, 0.25, 0.2384], ["Ru", "2a", 0.75, 0.25, 0], ["Sn", "2b", 0.75, 0.25, 0.5], ["P", "2c", 0.25, 0.25, 0.9063]], "relaxed_in": "r²SCAN+rVV10", "starting_structure": "a calculated one from the Alexandria database"}, "values": {"filled_shells": {"Ba 5p": {"electrons_per_atom": 6.0, "centre_eV": -13.95, "lower_mark_eV": -14.3, "upper_mark_eV": -13.2}, "Ru 4d": {"electrons_per_atom": 7.6, "centre_eV": -2.88, "lower_mark_eV": -5.9, "upper_mark_eV": -1.0}, "Sn 5s": {"electrons_per_atom": 1.5, "centre_eV": -7.14, "lower_mark_eV": -9.9, "upper_mark_eV": -2.8}, "Sn 5p": {"electrons_per_atom": 3.0, "centre_eV": -2.55, "lower_mark_eV": null, "upper_mark_eV": -0.5}, "P 3p": {"electrons_per_atom": 3.7, "centre_eV": -4.3, "lower_mark_eV": -5.9, "upper_mark_eV": -1.6}}, "states_at_the_fermi_level_per_eV_per_atom": 0.34, "mean_states_per_eV_per_atom_in_ranges_from_the_fermi_level": {"−1.5 to 0 eV": 0.65, "−0.3 to 0 eV": 0.34, "0 to 0.3 eV": 0.36, "0 to 1.5 eV": 0.52}, "shares_at_the_fermi_level_percent": {"Sn 5p": 41, "Ba 5d": 20, "Ru 4d": 18, "P 3p": 10, "Sn 5s": 4, "the rest": 7}, "states_at_the_fermi_level_per_eV_per_atom_of_its_element": {"Ba 5d": 0.28, "Ru 4d": 0.25, "Sn 5s": 0.051, "Sn 5p": 0.56, "P 3p": 0.13}}, "ground_state": {"method": "r²SCAN+rVV10", "program": "our DFT code", "energy_above_hull_meV_per_atom": 112, "magnetic_order": "none"}, "notes_on_the_results": {"notes": ["Part of Sn 5p lies far down, among the s bands, which pull its lower mark down to −7.7 eV, so that isn't given as a value.", "Within 1.5 eV of the Fermi level the density of states, per eV and atom and averaged over about 0.1 eV, is highest (1.00) at −1.40 eV. It stays above half of that from −2.48 to −0.48 eV, which reaches beyond those 1.5 eV. Within 1.5 eV of the Fermi level it is lowest (0.33) at −0.25 eV."]}, "run_times": {"this_property": ["Our DFT code, r²SCAN+rVV10 single point with density of states, 2 runs (8 atoms, 243 k-points, 1,536-point k-mesh for the density of states): 14 to 29 s each on 16 vCPUs.", "Of these, the runs added for the analysis of the shells (methods run: r²SCAN+rVV10) used 3.7 vCPU-minutes.", "Of these, the runs added for the analysis of the Fermi level (methods run: r²SCAN+rVV10) used 7.7 vCPU-minutes.", "A calculation may also rest on runs that weren't added for it."]}}